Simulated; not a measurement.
{"formula": "Ba6BiB3S12", "space_group": "P2_1/c", "property": "relaxed structure and ground state", "method": {"name": "r²SCAN+rVV10", "program": "dft", "spin_orbit_shift_from": {"band gap": "r²SCAN+rVV10+SOC", "formation energy": "r²SCAN+rVV10+SOC"}, "in_general": "The crystal is relaxed with density functional theory in a plane-wave PAW code, using r²SCAN+rVV10, with spin. That is r²SCAN, a meta-GGA functional, with the nonlocal rVV10 term for dispersion forces. DFT starts from a learned potential's guess (PET-MAD or PET-OMat) where that lies near the starting structure, and from the starting structure too where the guess goes far. A few collinear magnetic orders are tried wherever a moment survives, and the relaxation keeps the starting symmetry unless such an order lowers it. All this is at 0 K, for perfectly ordered crystals, without zero-point energy, spin–orbit coupling or a Hubbard U."}, "caution": "Some of these results are doubtful; see the notes after them.", "values": {"volume_Å3_per_atom": 25.39, "density_g_per_cm3": 4.31, "formation_energy_eV_per_atom": -1.67, "cohesive_energy_eV_per_atom": 4.93, "band_gap_eV": 2.86, "least_direct_gap_eV": 2.86, "formation_energy_with_spin_orbit_eV_per_atom": -1.657, "band_gap_with_spin_orbit_eV": 2.54, "magnetic_order": "none"}, "structure": {"cell": {"a": 12.902, "b": 21.126, "c": 8.367, "beta": 101.57}, "sites": [["Ba", "4e", 0.0115, 0.158, 0.3689], ["Ba", "4e", 0.109, 0.6324, 0.6601], ["Ba", "4e", 0.2638, 0.0822, 0.0638], ["Ba", "4e", 0.2694, 0.0125, 0.5518], ["Ba", "4e", 0.3678, 0.638, 0.4065], ["Ba", "4e", 0.4849, 0.6665, 0.9723], ["Bi", "4e", 0.2604, 0.2451, 0.7392], ["B", "4e", 0.0573, 0.0061, 0.7694], ["B", "4e", 0.2365, 0.7203, 0.0293], ["B", "4e", 0.4711, 0.5316, 0.7339], ["S", "4e", 0.0783, 0.0185, 0.2401], ["S", "4e", 0.0931, 0.0853, 0.7101], ["S", "4e", 0.1104, 0.205, 0.0253], ["S", "4e", 0.1335, 0.7379, 0.3938], ["S", "4e", 0.1653, 0.5477, 0.3485], ["S", "4e", 0.2296, 0.6346, 0.0339], ["S", "4e", 0.2631, 0.1533, 0.4225], ["S", "4e", 0.3365, 0.5571, 0.732], ["S", "4e", 0.3462, 0.7401, 0.6617], ["S", "4e", 0.4093, 0.2061, 0.1149], ["S", "4e", 0.4342, 0.0886, 0.8154], ["S", "4e", 0.4943, 0.5493, 0.206]], "relaxed_in": "r²SCAN+rVV10", "starting_structure": "a measured one from the Crystallography Open Database", "before_relaxation": {"space_group": "P2_1/c", "cell": {"a": 12.946, "b": 21.17, "c": 8.421, "beta": 101.69}, "sites": [["Ba", "4e", 0.0121, 0.1581, 0.3697], ["Ba", "4e", 0.1096, 0.6322, 0.659], ["Ba", "4e", 0.2637, 0.0824, 0.0614], ["Ba", "4e", 0.2684, 0.012, 0.5496], ["Ba", "4e", 0.369, 0.6377, 0.4052], ["Ba", "4e", 0.4862, 0.6665, 0.9697], ["Bi", "4e", 0.26, 0.247, 0.738], ["B", "4e", 0.057, 0.0057, 0.7698], ["B", "4e", 0.2371, 0.7207, 0.0279], ["B", "4e", 0.472, 0.5306, 0.7349], ["S", "4e", 0.0785, 0.0187, 0.2383], ["S", "4e", 0.0923, 0.0848, 0.7096], ["S", "4e", 0.1096, 0.2049, 0.0266], ["S", "4e", 0.135, 0.7372, 0.3934], ["S", "4e", 0.1645, 0.5486, 0.3459], ["S", "4e", 0.2303, 0.6353, 0.0316], ["S", "4e", 0.2629, 0.1525, 0.4189], ["S", "4e", 0.3371, 0.5563, 0.7297], ["S", "4e", 0.3468, 0.74, 0.659], ["S", "4e", 0.4086, 0.206, 0.1158], ["S", "4e", 0.4334, 0.0874, 0.8146], ["S", "4e", 0.4934, 0.5497, 0.2036]]}}, "measured": ["The calculation began from the structure of COD 4342933 (Li et al., Inorganic Chemistry, 2015, doi:10.1021/acs.inorgchem.5b00189)."], "notes_on_the_results": {"notes": ["Relaxed Ba₆BiB₃S₁₂: space group P2_1/c, 88 atoms in the primitive cell, 25.39 Å³ per atom, 4.31 g/cm³", "Neighbours: Ba1 has 9 S at 3.09 to 3.71 Å. Ba2 has 9 S (8 at 3.18 to 3.36 and 1 at 3.81 Å) [1 more S at 4.43 Å]. Ba3 and Ba6 have 9 S at 3.14 to 3.55 Å. Ba4 has 8 S at 3.15 to 3.32 Å. Ba5 has 9 S at 3.09 to 3.67 Å. Bi has 4 S (2 at 2.58, 1 at 2.63 and 1 at 3.29 Å) [BiS₃ trigonal pyramid; 2 more S at 3.44 to 3.47 Å]. B1, B2 and B3 have 3 S at 1.80 to 1.83 Å. S1, S2, S11 and S12 have 1 B at 1.81 to 1.83 Å and 4 Ba at 3.14 to 3.39 Å. S3 and S10 have 1 Bi at 2.58 Å and 4 Ba at 3.17 to 3.55 Å. S4, S5, S6 and S8 have 1 B at 1.80 to 1.82 Å and 5 Ba at 3.09 to 3.71 Å. S7 has 2 Bi at 2.63 and 3.29 Å and 4 Ba at 3.16 to 3.36 Å. S9 has 1 B at 1.82 Å and 5 Ba (4 at 3.09 to 3.28 and 1 at 3.81 Å). The shortest Ba–B distance is 3.46 Å and Ba–Bi 3.94 Å.", "DFT ends in this structure both from the starting structure and from a learned potential's guess.", "Formation energy: −1.670 eV per atom, from bcc Ba (space group Im-3m), rhombohedral Bi (space group R-3m), α-rhombohedral B (space group R-3m) and orthorhombic S₈ (space group Fddd).", "Magnetism: no moments survive from a start with parallel spins.", "Band gap (r²SCAN+rVV10): 2.86 eV, direct, at a point near k = (0.04, 0, −0.12). The valence bands are as high at a point near k = (0.09, 0, −0.27), to within 0.01 eV. Here k is in the reciprocal axes of the conventional cell.", "Band gap in r²SCAN+rVV10, with spin–orbit coupling: 2.54 eV, against 2.86 eV without it. The edges weren't searched for, so the gap with it may be narrower. With it the gap is direct, or nearly so.", "In r²SCAN+rVV10 the coupling raises the formation energy by 0.013 eV per atom, to −1.657."], "on_the_method": {"caveats": ["The edges weren't searched for, so the gap with spin–orbit coupling may be narrower. With it the gap is direct, or nearly so."]}}, "run_times": {"this_calculation": ["The learned potential PET-MAD, first guess at the structure, which DFT may not use (88 atoms): 37 s on 4 vCPUs (AMD EPYC).", "r²SCAN+rVV10 single point, 4 runs (88 atoms): from 38 s (6 k-points) to 3.6 min (24 k-points) on 16 vCPUs, summing to 5.9 min.", "r²SCAN+rVV10 relaxation, 2 runs (88 atoms): 30 s (4 k-points, 6 steps) and 73 s (6 k-points, 7 steps) on 16 vCPUs.", "r²SCAN+rVV10 single point with band energies, 4 runs (88 atoms, 6 k-points): from 85 s (bands at 10 k-points) to 2.1 min (bands at 30 k-points) on 16 vCPUs, summing to 6.7 min.", "r²SCAN+rVV10+SOC single point with band energies (88 atoms, 6 k-points, bands at 17 k-points): 7.6 min on 16 vCPUs (Intel Xeon).", "Together these used 5.9 vCPU-hours."]}}